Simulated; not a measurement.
{"formula": "CrTh2N3", "space_group": "Immm", "property": "band gap", "method": {"name": "HSE06, without phonons or spin–orbit coupling", "program": "dft", "known_error": "In our tests HSE06 left no gap in two magnets that are measured to have one of about 1 eV or more."}, "notes": ["The calculation keeps the crystal's symmetry, so it could miss a gap that needs orbitals or charges to order, or atoms to pair.", "The remaining notes are on the crystal's structure and ground state.", "r²SCAN can give a metal moments that are too large, or that the real one lacks, and can choose the wrong order."], "structure": {"cell": {"a": 3.53, "b": 3.886, "c": 12.808}, "sites": [["Cr", "2a", 0, 0, 0], ["Th", "4i", 0, 0, 0.3563], ["N", "2d", 0.5, 0, 0.5], ["N", "4i", 0, 0, 0.1666]], "relaxed_in": "r²SCAN", "starting_structure": "a calculated one from the Materials Project"}, "values": {"band_gap_eV": 0.0}, "ground_state": {"method": "r²SCAN", "program": "dft", "energy_above_hull_meV_per_atom": 0, "band_gap_eV": 0.0, "band_gap_with_spin_orbit_eV": 0.0, "magnetic_order": "antiferromagnetic"}, "run_times": {"this_property": ["HSE06 single point with band energies (12 atoms, 90 k-points, bands at 2 k-points, spin-polarised): 4.2 min on 16 vCPUs (AMD EPYC).", "PBEsol+U single point, 2 runs (12 atoms, 20 k-points, spin-polarised): 7 to 8 s each on 4 vCPUs (AMD EPYC).", "PBEsol+U search for the lowest filling of the orbitals (12 atoms, 20 k-points, spin-polarised, light settings): 12 s on 4 vCPUs (AMD EPYC).", "HSE06 single point (12 atoms, 90 k-points, spin-polarised): 2.9 min on 16 vCPUs (AMD EPYC).", "Together these used 1.9 vCPU-hours."]}}